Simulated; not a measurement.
{"formula": "LaCm3O4Br4", "space_group": "Amm2", "property": "electric field gradients and quadrupole couplings", "method": {"name": "r²SCAN+rVV10", "program": "dft", "known_error": "In our tests on 74 crystals, none a known magnet or with a U, 83 quadrupole couplings lay typically 10% from the measured ones, but small ones can be far off, and in four salts with nearly degenerate d orbitals Fe's Mössbauer splittings were mostly 1.6 to 3 times too large."}, "notes": ["The gradients are for atoms at rest. Vzz is the tensor's principal value of largest size. A coupling is the size of eQVzz/h, for the isotope's tabulated quadrupole moment Q (Stone, IAEA, INDC(NDS)-0833, 2021). A site's number counts its element's sites in the structure's order.", "Spin–orbit coupling is left out, which can move the gradients at and beside Cm. In our tests it moved some heavy elements' by next to nothing, and Bi's in Bi₂Se₃ by over half.", "The gradients are those of the magnetic state, whose order, uneven filling of the orbitals or slight distortion can give a site a gradient or an asymmetry that the structure's symmetry forbids. Where it makes a site's atoms differ, the largest is given. An NQR line leaves out the hyperfine field of that order, which would split it.", "The remaining notes are on the crystal's structure and ground state.", "Nearly all the compounds of Cm from which the hull is built are copies of like elements' compounds, so a missing competing phase is likelier than usual.", "The gap in r²SCAN+rVV10 is typically 20 to 30% too narrow, by our tests.", "With spin–orbit coupling a gap in r²SCAN+rVV10 is usually too narrow, so it needn't be nearer the real one than the gap without.", "r²SCAN+rVV10 can choose the wrong magnetic order, or give one to a crystal that really has none."], "caution": "Some of these results are doubtful; see the notes after them.", "values": {"sites": {"La": {"Vzz_1e21_V_per_m2": 7.64, "asymmetry": 0.19, "isotope": "139La", "quadrupole_coupling_size_MHz": 38.1, "highest_NQR_line_MHz": 8.13}, "Cm1": {"Vzz_1e21_V_per_m2": null}, "Cm2": {"Vzz_1e21_V_per_m2": null}, "O1": {"Vzz_1e21_V_per_m2": -0.107, "asymmetry": 0.23, "isotope": "17O", "quadrupole_coupling_size_MHz": 0.066, "highest_NQR_line_MHz": 0.02}, "O2": {"Vzz_1e21_V_per_m2": -1.08, "asymmetry": 0.38, "isotope": "17O", "quadrupole_coupling_size_MHz": 0.67, "highest_NQR_line_MHz": 0.196}, "O3": {"Vzz_1e21_V_per_m2": -0.59, "asymmetry": 0.3, "isotope": "17O", "quadrupole_coupling_size_MHz": 0.368, "highest_NQR_line_MHz": 0.108}, "Br1": {"Vzz_1e21_V_per_m2": -3.31, "asymmetry": 0.05, "Vzz_axis": "along c", "isotope": "79Br", "quadrupole_coupling_size_MHz": 24.7, "highest_NQR_line_MHz": 12.3}, "Br2": {"Vzz_1e21_V_per_m2": -6.14, "asymmetry": 0.01, "Vzz_axis": "along c", "isotope": "79Br", "quadrupole_coupling_size_MHz": 45.8, "highest_NQR_line_MHz": 22.9}, "Br3": {"Vzz_1e21_V_per_m2": -3.62, "asymmetry": 0.07, "Vzz_axis": "at 67° to its shortest bond (to Cm)", "isotope": "79Br", "quadrupole_coupling_size_MHz": 27.0, "highest_NQR_line_MHz": 13.5}}}, "structure": {"cell": {"a": 4.005, "b": 8.007, "c": 15.324}, "sites": [["La", "2a", 0, 0, 0], ["Cm", "2a", 0, 0, 0.4928], ["Cm", "4e", 0.5, 0.2491, 0.84], ["O", "2b", 0.5, 0, 0.4157], ["O", "2b", 0.5, 0, 0.918], ["O", "4d", 0, 0.2472, 0.4166], ["Br", "2a", 0, 0, 0.2386], ["Br", "2a", 0, 0, 0.7429], ["Br", "4e", 0.5, 0.2405, 0.5957]], "relaxed_in": "r²SCAN+rVV10", "starting_structure": "a guess, made by putting other elements into another crystal's structure, with its cell estimated from like compounds, by learned potentials and a fit to DFT's volumes"}, "ground_state": {"method": "r²SCAN+rVV10", "program": "dft", "energy_above_hull_meV_per_atom": 4, "magnetic_order": "antiferromagnetic"}, "notes_on_the_results": {"notes": ["In 10²¹ V/m², Vzz comes out as +35.7 (asymmetry 0.15) at Cm1 and +36.4 (asymmetry 0.01) at Cm2. That isn't given as a value, since the f shell may be partly filled, and this calculation can't be relied on for which of its orbitals are filled.", "By Löwdin's projections, Br1's p orbital along the axis of Vzz holds 1.81 electrons, and the two across it 1.79 each on average; Br2's p orbital along the axis of Vzz holds 1.82 electrons, and the two across it 1.78 each on average; Br3's p orbital along the axis of Vzz holds 1.82 electrons, and the two across it 1.79 each on average. These counts move charge from anions to cations, so they compare only between sites with like neighbours, and to about 0.03 electron. In our tests an imbalance of under 0.2 electron followed the gradient poorly.", "The remaining notes are on the crystal's structure and ground state.", "The crystal's strongest bonds, judged by their lengths, formed layers before its relaxation, and now form a three-dimensional network."]}, "run_times": {"this_property": ["r²SCAN+rVV10 single point with electric field gradients (24 atoms, 120 k-points, spin-polarised): 1.7 min on 16 vCPUs (AMD EPYC).", "r²SCAN+rVV10 single point (24 atoms, 120 k-points, spin-polarised): 4.0 min on 16 vCPUs (Intel Xeon).", "Together these used 91 vCPU-minutes."]}}